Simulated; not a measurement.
{"formula": "Y5Rh4Cu", "space_group": "P4/mmm", "property": "optical response and colour of a metal", "method": {"name": "r²SCAN", "program": "dft", "known_error": "In our tests on 21 metals, its reflectance near 633 nm missed the measured one by 4 percentage points in the median, but by 19 to 28 in copper, TiN and AuAl₂, and in an earlier test by 38 in VN."}, "notes": ["The spectrum is that of independent particles, without local fields or spin–orbit coupling. The free electrons' damping isn't calculated, but taken as 0.1 eV. The transitions between bands are smeared by 0.1 eV, and their lifetimes, which would smooth peaks and dips, are left out.", "A reflectance is a flat surface's at normal incidence, and the colour is that of its mirror reflection in daylight. They and ε are means over polarisations. The film is free-standing and has that mean ε, and the sunlight is AM1.5G. The sphere is far smaller than the wavelength, and a value for a range is a mean over photon energy. The dip is the lowest clear local minimum from 390 to 750 nm, and its place is only rough.", "The lowest plasmon is taken as the first energy at which ε₁ rises through zero with an ε₂ under 2, or under 5 if that zero is sharp. The strongest peak of energy loss can lie far higher. Over 8 eV ε₁ often grazes zero, so the plasmon can be many eV wide, and another zero could have counted. Its energy hasn't been tested against measurement."], "values": {"unscreened_plasma_energy_of_free_electrons_eV": 4.31, "least_unscreened_plasma_energy_over_polarisations_eV": 3.95, "polarisation_of_plasmon_and_onset": "across c", "lowest_plasmon_eV": 11.48, "interband_onset_eV": null, "reflectance_percent": {"450 nm": 35, "550 nm": 43, "633 nm": 58, "650 nm": 60}, "permittivity_at_633_nm": {"ε1": -5.9, "ε2": 9.0}, "dip_in_reflectance": {"wavelength_nm": 480, "reflectance_percent": 34}, "interband_ε2": {"0.5 eV": 63, "0.75 eV": 50, "1 eV": 36, "1.25 eV": 22, "1.5 eV": 15, "2 eV": 8.5, "3 eV": 8.4, "5 eV": 9.5}, "plasmonic_quality_−ε1/ε2_at_633_nm": 0.66, "colour_CIELAB": {"L*": 73, "a*": 10, "b*": 12, "C*": 15}, "sunlight_absorbed_by_an_opaque_piece_percent": 39, "daylight_through_a_10_nm_film_percent": 48, "width_of_hyperbolic_range_eV": 0.0, "absorption_of_a_small_sphere_in_water_um2_per_um3": {"400 to 700 nm": 25, "700 to 1350 nm": 5.8}, "mean_interband_ε2_from_800_to_2500_nm": 36}, "structure": {"cell": {"a": 3.402, "c": 17.402}, "sites": [["Y", "1a", 0, 0, 0], ["Y", "2g", 0, 0, 0.1984], ["Y", "2g", 0, 0, 0.3961], ["Rh", "2h", 0.5, 0.5, 0.0992], ["Rh", "2h", 0.5, 0.5, 0.2982], ["Cu", "1d", 0.5, 0.5, 0.5]], "relaxed_in": "r²SCAN", "starting_structure": "a calculated one from the Alexandria database"}, "ground_state": {"method": "r²SCAN", "program": "dft", "energy_above_hull_meV_per_atom": 12, "magnetic_order": "none"}, "notes_on_the_results": {"notes": ["The free electrons' plasma energy is 4.31 eV (4.5 across c and 3.9 along c). The plasmon is given for light polarised across c, where the crystal conducts best. That polarisation's ε₁ first rises through zero at 2.31 eV, but with an ε₂ of 7.3 that is too damped to count as a plasmon. The lowest zero that is sharp, or has little loss, is the plasmon at 11.48 eV.", "Up to 8 eV, the mean ε₂ of the transitions between bands has a local peak of 12 at 4.6 eV. For light polarised across c, the ε₂ of the transitions between bands is already over 1 at 0.3 eV, the lowest energy that is looked at, so no onset is given. A clear window, in which it stays under 1 just above the plasmon, is looked for only where the plasmon lies under 5 eV.", "At 633 nm, depending on the polarisation, it reflects 54% across c and 64% along c, a contrast of 10 points.", "Between 0.5 and 5 eV, a small sphere of it in water absorbs with its most prominent peak at 2.24 eV, where its cross-section for each volume is 31 μm² per μm³ and ε is −3.9 + 6.7i for the polarisation that absorbs most. By 5 eV that cross-section has risen further, to 52. The sphere's plasmon needs ε₁ near −3.5 and a small ε₂.", "From 2.31 eV to 2.53 eV, ε₁ is negative for one polarisation and positive for another, and that is the widest of several such stretches. But to count as hyperbolic it has to be larger in size than ε₂ in both, and no such range is 0.05 eV wide. Within that stretch it comes nearest at 2.43 eV, where ε is 1.3 + 7.5i across c and −1.2 + 6.6i along c."]}, "run_times": {"this_property": ["r²SCAN single point with independent-particle optics (10 atoms, 324 k-points, 162-point k-mesh for the optics, 176 bands, k·p interpolation between the k-points): 2.1 min on 4 vCPUs (AMD EPYC)."]}}